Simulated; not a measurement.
{"formula": "MgZr2Pd9", "space_group": "P4/mmm", "property": "Bader charges", "method": {"name": "r²SCAN, with Bader's analysis of the density", "program": "our DFT code", "known_error": "In our tests on over 100 crystals, our DFT code's and VASP's mean charges of an element differed by 0.01 e in the median, and by about 0.3 e at most, in perchlorates, where our DFT code's match a calculation with all the electrons."}, "notes": ["Sites are numbered by element in the order of the structure's list, and are given only where an element's atoms differ by 0.05 e or more.", "A Bader charge is not an oxidation state: in a salt it's usually smaller, and in an alloy it also counts how the atoms share the space.", "Our own script averages the atoms' charges, and gives any maximum of the density on a bond between two like atoms of a non-metal or metalloid to those atoms.", "Electrons between the atoms, as in an electride, count as an atom's unless the density has a maximum there."], "structure": {"cell": {"a": 3.989, "c": 11.888}, "sites": [["Mg", "1a", 0, 0, 0], ["Zr", "2g", 0, 0, 0.3269], ["Pd", "1c", 0.5, 0.5, 0], ["Pd", "2e", 0, 0.5, 0.5], ["Pd", "2h", 0.5, 0.5, 0.3343], ["Pd", "4i", 0, 0.5, 0.1668]], "relaxed_in": "r²SCAN", "starting_structure": "a calculated one from the Alexandria database"}, "values": {"mean_charges_e": {"Mg": 1.6, "Zr": 1.81, "Pd": -0.58}, "charges_of_unlike_sites_e": {"Pd1": -0.61, "Pd2": -0.56, "Pd3": -0.56, "Pd4": -0.59}, "mean_basin_volumes_Å3": {"Mg": 5.6, "Zr": 12.4, "Pd": 17.6}}, "ground_state": {"method": "r²SCAN", "program": "our DFT code", "energy_above_hull_meV_per_atom": 0, "magnetic_order": "none"}, "run_times": {"this_property": ["Our DFT code, r²SCAN single point with Bader charges (12 atoms, 486 k-points): 33 s on 4 vCPUs (AMD EPYC)."]}}